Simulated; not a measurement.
{"formula": "LaAu2Ga3", "space_group": "P6/mmm", "property": "plasma frequency and Fermi velocity", "method": {"name": "r²SCAN", "program": "The DFT code and BoltzTraP2 26.3.1", "known_error": "In our tests on 28 metals, its plasma frequencies missed the measured ones by 13% in the median and were mostly too high, most of all in the magnets Fe and FeSn, at 1.7 and 2.6 times the measured."}, "notes": ["BoltzTraP2 interpolated the bands from 363 irreducible k-points. The sums over the Fermi surface are at 300 K, without spin–orbit coupling. The plasma frequency is Drude's, unscreened. All electrons are taken to have one mean free path λ, which isn't calculated. Correlations that make electrons heavier are left out."], "structure": {"cell": {"a": 5.6, "c": 4.38}, "sites": [["La", "1a", 0, 0, 0], ["Au", "2c", "1/3", "2/3", 0], ["Ga", "3g", 0.5, 0, 0.5]], "relaxed_in": "r²SCAN", "starting_structure": "a calculated one from the Alexandria database"}, "values": {"plasma_frequency_eV": 6.19, "rms_fermi_velocity_1e5_m_per_s": 9.88, "resistivity_times_mean_free_path_1e-16_ohm_m2": 13.1, "lowest_plasma_frequency_eV": 6.14, "highest_plasma_frequency_eV": 6.3, "resistivity_times_mean_free_path_along_best_axis_1e-16_ohm_m2": 12.8, "resistivity_times_mean_free_path_along_worst_axis_1e-16_ohm_m2": 13.7}, "ground_state": {"method": "r²SCAN", "program": "dft", "energy_above_hull_meV_per_atom": 104, "magnetic_order": "none"}, "notes_on_the_results": {"notes": ["The plasma frequency is 6.14 eV in the ab plane and 6.30 along c, with a root mean square of 6.19. On their own k-mesh, these sums have 0.30 states per eV and atom at the Fermi level.", "The resistivity times λ is 12.8 × 10⁻¹⁶ Ω m² in the ab plane and 13.7 along c, with a harmonic mean of 13.1."]}, "run_times": {"this_property": ["r²SCAN single point with band energies, 2 runs (6 atoms, 441 k-points): 14 s (bands at 72 k-points) and 15 s (bands at 152 k-points) on 4 vCPUs (Intel Xeon).", "r²SCAN single point with band energies, 3 runs (6 atoms, 441 k-points): from 10 s to 10 s (both of those: bands at 320 k-points) on 16 vCPUs (Intel Xeon), summing to 30 s.", "BoltzTraP2, band interpolation and Boltzmann transport, 3 runs (6 atoms, 5 bands): from 8 s (72 irreducible k-points) to 10 s (152 irreducible k-points) on 4 vCPUs (AMD EPYC), summing to 27 s.", "Together these used 12 vCPU-minutes."]}}